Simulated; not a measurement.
{"material": "amorphous SiO₂/largely crystalline HfO₂ with an oxide layer of 50% In and 50% Th", "family": "dipole layers between amorphous silica and largely crystalline hafnia", "design": {"dopant": "Th", "codopant": "In", "share": 50}, "added_cations_1e14_per_cm2": {"In": 3.63, "Th": 3.63}, "method": "Learned potentials made this structure. NEP89 quenched the two films, and PET-MAD relaxed them, and then, with every mass set to 25 u, melted the middle of the stack at 5000 K, held it at 3200 K for 4.5 ps, cooled it to 1400 K in 9 ps and then to 100 K, and relaxed it. r²SCAN at 500 eV (PAW, Γ point, dipole correction) then relaxed it for up to 12 steps, towards 0.12 eV/Å. Atoms tagged 0 stayed where the potentials put them, and those tagged 2 moved as one body. The undoped stacks' and crystalline oxides' values were calculated beforehand in the DFT code, with the same PAW files. A threshold shift is the vacuum step of a blank, which is the same stack with a layer of HfO₂, less this stack's.", "check_against_measurements": "This method missed its check: for six elements, differences between mean shifts were 0.32 V off, where 0.25 was allowed and predicting no change gives 0.44. That supports a large change's direction, and not its size. The other quantities are unchecked. No measured shift was compared for In. No measured shift was compared for Th.", "limits": "There is no silicon channel, gate metal or fixed charge, and the layer was put at the interface by hand. The potentials have no explicit long-range electrostatics. PET-MAD's energies favour large dipoles more than r²SCAN's do, so it probably exaggerates differences between layers. The slab's free faces can set its gap. The melt's height is fixed by an assumed volume for each oxide, which the added thickness mostly repeats.", "note": "This is one small glass. Its step scatters from glass to glass by 0.6 to 1.2 V, depending on the layer, so only the mean of many is a prediction. A state's shares are as the DFT code divides it among the atoms, and another division would give other shares.", "zero_of_the_shifts": "The blank only adds HfO₂ to HfO₂, which should shift nothing, yet its vacuum step lies 0.26 ± 0.05 V from that of the stack with no layer, for an unknown cause. So the zero of these shifts is unsure by about that much, and those from the blank were mostly more negative than the measured ones. This layer's mean shift is negative from the blank and positive from the stack with no layer, so the calculation doesn't show which way it moves a threshold.", "threshold_shift_of_all_cells_V": {"mean": -0.2, "standard_error": 0.065, "cells": 126, "mean_from_the_stack_with_no_layer": 0.063}, "r2SCAN": {"vacuum_step_hafnia_less_silica_eV": -0.801, "slab_gap_eV": 2.983, "highest_filled_state_shares": {"Si": 0.0, "O": 0.95, "Hf": 0.05, "In": 0.0, "Th": 0.0}, "lowest_empty_state_shares": {"Si": 0.03, "O": 0.57, "Hf": 0.03, "In": 0.35, "Th": 0.02}, "threshold_shift_V": -0.978, "largest_force_left_eV_per_angstrom": 0.093, "dopants": {"In": {"effective_coordination_number": 4.2, "oxygen_bond_angstrom": 2.109, "share_of_its_oxygens_on_Si": 0.5, "share_of_its_oxygens_on_Hf": 0.42}, "Th": {"effective_coordination_number": 5.83, "oxygen_bond_angstrom": 2.355, "share_of_its_oxygens_on_Si": 0.32, "share_of_its_oxygens_on_Hf": 0.64}}, "Si_O_Si_bridges": 43, "oxygens_on_one_Si": 10, "O_O_bonds": 0}, "structure_from_the_learned_potentials": {"cell_angstrom": [10.5, 10.5, 30.0], "elements": "Si O O Si O O O O O O O O O O Si O O O O Si O Si O Si O O O Si O O Si O Si Si O O O O O Si O O Si Si Si Si Si O O O O O O Si Si O O O Si Si Si Si O O O O O O Si Si O O O O O Hf O O Hf Hf O O O Hf Hf O Hf O Hf O O Hf O O O O O O O O O O Hf Hf O Hf O Hf Hf Hf O O Hf O O O O O O O O Hf O O O O O O Hf O O Hf O Hf Hf O Hf O Hf Hf Hf O O O O O In O O O In O Th O O O In O Th O Th O O Th O In", "tags": "0110000011001011011111110101001001100110111010111110011011000011000001101222211212122212221112222212212111211111211122111211212112221111222121221111111111111111111111", "positions_angstrom": [[5.218, 5.362, 8.255], [1.967, 8.698, 12.62], [8.541, 3.722, 9.583], [4.324, 3.213, 6.366], [1.137, 1.319, 6.182], [6.629, 0.207, 6.385], [0.399, 10.289, 8.336], [4.559, 6.758, 7.696], [3.02, 4.444, 9.944], [2.505, 0.928, 12.836], [2.836, 3.386, 5.724], [2.194, 7.564, 6.912], [0.934, 8.194, 10.23], [7.838, 1.337, 8.502], [1.715, 3.604, 9.542], [8.88, 6.283, 10.191], [4.456, 1.588, 6.495], [8.974, 8.963, 9.961], [6.862, 7.85, 11.088], [9.681, 1.385, 12.108], [5.261, 5.674, 9.82], [4.193, 9.982, 9.691], [2.964, 0.393, 10.22], [5.681, 3.191, 11.74], [0.028, 6.51, 5.764], [9.061, 0.485, 13.297], [10.154, 7.907, 7.917], [1.686, 7.527, 11.558], [5.563, 3.87, 5.49], [4.366, 4.037, 7.789], [1.942, 1.025, 11.261], [4.326, 9.26, 6.544], [7.028, 4.199, 6.192], [9.466, 5.008, 9.38], [9.049, 7.806, 12.364], [3.38, 8.829, 8.908], [7.637, 2.713, 6.4], [4.896, 9.419, 11.039], [4.522, 2.06, 11.952], [1.472, 2.885, 6.461], [3.074, 6.679, 11.226], [6.459, 9.658, 13.15], [5.791, 8.554, 12.096], [0.607, 7.782, 6.594], [9.957, 6.904, 13.365], [0.201, 0.11, 6.715], [8.444, 7.699, 10.864], [4.805, 4.582, 11.951], [0.441, 0.399, 11.556], [6.824, 3.04, 12.862], [5.308, 4.554, 18.844], [1.792, 2.91, 8.052], [9.182, 0.542, 6.404], [3.983, 5.401, 10.799], [7.787, 2.33, 9.791], [9.522, 5.233, 7.813], [6.29, 2.785, 10.272], [1.62, 2.479, 10.688], [10.381, 8.952, 9.149], [7.81, 1.194, 6.9], [5.103, 0.162, 6.936], [3.623, 8.076, 7.483], [0.482, 4.623, 9.792], [8.562, 1.538, 10.964], [5.194, 0.178, 8.544], [0.514, 9.245, 5.88], [6.644, 5.122, 7.487], [0.252, 3.848, 5.988], [9.777, 5.136, 6.226], [3.718, 1.936, 13.359], [10.424, 7.957, 14.51], [8.309, 4.967, 5.504], [8.888, 8.44, 19.303], [5.413, 8.521, 22.685], [5.414, 5.802, 22.501], [1.916, 7.056, 24.082], [1.915, 5.803, 22.501], [7.112, 4.706, 20.859], [8.648, 1.347, 16.774], [5.411, 1.801, 24.074], [6.629, 7.115, 19.615], [3.661, 0.508, 24.439], [5.2, 9.532, 18.484], [7.162, 9.639, 22.971], [0.163, 4.394, 22.988], [1.91, 3.276, 22.692], [1.906, 0.338, 20.348], [7.16, 2.948, 24.508], [8.91, 1.801, 24.076], [8.913, 3.279, 22.695], [10.384, 0.586, 15.854], [5.417, 0.164, 20.219], [7.388, 0.322, 15.538], [7.162, 8.203, 24.504], [1.906, 0.553, 22.487], [8.917, 5.807, 22.507], [8.91, 0.554, 22.488], [1.915, 8.523, 22.684], [0.691, 6.643, 19.053], [0.161, 2.948, 24.51], [5.411, 0.55, 22.486], [7.331, 2.84, 17.32], [3.663, 4.391, 22.981], [3.683, 3.227, 19.081], [0.19, 4.855, 20.902], [7.059, 3.379, 19.266], [3.664, 8.205, 24.503], [1.99, 5.742, 20.351], [3.49, 9.29, 17.123], [1.381, 1.251, 17.131], [8.121, 1.969, 20.103], [8.282, 4.966, 18.452], [5.414, 7.055, 24.083], [2.781, 5.431, 15.577], [3.582, 6.98, 20.236], [2.368, 7.766, 17.027], [7.16, 0.506, 24.443], [3.666, 5.76, 24.456], [3.658, 9.984, 20.854], [10.17, 1.131, 18.342], [7.8, 0.013, 18.149], [3.664, 9.639, 22.967], [7.133, 9.841, 20.748], [4.77, 8.405, 15.766], [7.164, 5.76, 24.461], [3.523, 2.338, 17.291], [8.914, 8.526, 22.693], [0.163, 10.004, 20.799], [8.924, 0.184, 19.923], [5.413, 3.275, 22.689], [0.171, 5.76, 24.464], [1.91, 1.801, 24.075], [3.624, 4.433, 20.874], [5.238, 5.916, 20.374], [1.489, 6.017, 17.243], [2.436, 4.789, 18.532], [0.165, 9.641, 22.969], [0.158, 0.506, 24.444], [8.916, 7.058, 24.089], [7.153, 8.561, 18.336], [7.163, 4.393, 22.986], [5.33, 2.046, 19.659], [3.661, 2.949, 24.504], [0.168, 8.204, 24.503], [1.234, 2.989, 16.243], [2.314, 10.338, 18.44], [6.665, 8.92, 15.1], [4.82, 1.603, 14.5], [2.409, 10.43, 15.82], [2.915, 3.229, 13.919], [4.395, 6.554, 14.825], [10.333, 5.419, 16.365], [9.035, 6.264, 20.131], [0.741, 6.427, 12.413], [5.628, 4.949, 15.48], [7.425, 7.65, 16.549], [6.97, 1.208, 13.72], [10.343, 2.7, 12.749], [0.773, 9.919, 14.1], [9.253, 5.599, 13.99], [0.519, 3.948, 14.46], [5.194, 7.444, 13.112], [2.143, 2.171, 19.809], [8.017, 4.91, 16.176], [9.018, 3.045, 15.442], [4.06, 3.536, 15.706]]}, "structure_after_r2SCAN": {"cell_angstrom": [10.5, 10.5, 30.0], "elements": "Si O O Si O O O O O O O O O O Si O O O O Si O Si O Si O O O Si O O Si O Si Si O O O O O Si O O Si Si Si Si Si O O O O O O Si Si O O O Si Si Si Si O O O O O O Si Si O O O O O Hf O O Hf Hf O O O Hf Hf O Hf O Hf O O Hf O O O O O O O O O O Hf Hf O Hf O Hf Hf Hf O O Hf O O O O O O O O Hf O O O O O O Hf O O Hf O Hf Hf O Hf O Hf Hf Hf O O O O O In O O O In O Th O O O In O Th O Th O O Th O In", "tags": "0110000011001011011111110101001001100110111010111110011011000011000001101222211212122212221112222212212111211111211122111211212112221111222121221111111111111111111111", "positions_angstrom": [[5.218, 5.362, 8.255], [2.002, 8.639, 12.589], [8.796, 3.606, 9.63], [4.324, 3.213, 6.366], [1.137, 1.319, 6.182], [6.629, 0.207, 6.385], [0.399, 10.289, 8.336], [4.559, 6.758, 7.696], [3.1, 4.323, 9.996], [2.52, 0.898, 12.653], [2.836, 3.386, 5.724], [2.194, 7.564, 6.912], [0.939, 8.193, 10.197], [7.838, 1.337, 8.502], [1.735, 3.632, 9.525], [8.833, 6.249, 10.148], [4.456, 1.588, 6.495], [8.963, 8.957, 9.92], [6.78, 7.897, 10.858], [9.665, 1.252, 12.032], [5.255, 5.681, 9.812], [4.156, 10.025, 9.651], [2.914, 0.475, 10.049], [5.72, 3.237, 11.673], [0.028, 6.51, 5.764], [9.106, 0.337, 13.226], [10.154, 7.907, 7.917], [1.668, 7.499, 11.513], [5.563, 3.87, 5.49], [4.366, 4.037, 7.789], [1.883, 1.027, 11.125], [4.326, 9.26, 6.544], [7.028, 4.199, 6.192], [9.535, 5.007, 9.379], [8.891, 7.784, 12.29], [3.38, 8.829, 8.908], [7.637, 2.713, 6.4], [4.821, 9.515, 11.02], [4.553, 2.096, 11.769], [1.472, 2.885, 6.461], [3.02, 6.618, 11.17], [6.523, 9.646, 12.974], [5.773, 8.582, 11.948], [0.607, 7.782, 6.594], [9.868, 6.929, 13.26], [0.201, 0.11, 6.715], [8.368, 7.687, 10.764], [4.859, 4.618, 11.958], [0.422, 0.322, 11.4], [6.844, 3.048, 12.803], [5.332, 4.703, 18.539], [1.792, 2.91, 8.052], [9.182, 0.542, 6.404], [3.998, 5.381, 10.803], [7.841, 2.33, 9.788], [9.522, 5.233, 7.813], [6.385, 2.935, 10.202], [1.485, 2.485, 10.615], [10.381, 8.952, 9.149], [7.81, 1.194, 6.9], [5.103, 0.162, 6.936], [3.623, 8.076, 7.483], [0.602, 4.777, 9.738], [8.456, 1.422, 10.976], [5.194, 0.178, 8.544], [0.514, 9.245, 5.88], [6.644, 5.122, 7.487], [0.252, 3.848, 5.988], [9.777, 5.136, 6.226], [3.732, 1.907, 13.165], [10.338, 7.973, 14.398], [8.309, 4.967, 5.504], [8.916, 8.581, 19.038], [5.439, 8.691, 22.388], [5.44, 5.972, 22.203], [1.942, 7.226, 23.785], [1.941, 5.973, 22.203], [7.13, 4.855, 20.572], [8.683, 1.437, 16.569], [5.437, 1.971, 23.776], [6.66, 7.253, 19.352], [3.687, 0.678, 24.141], [5.228, 9.678, 18.221], [7.188, 9.809, 22.673], [0.189, 4.564, 22.691], [1.936, 3.446, 22.394], [1.932, 0.453, 20.058], [7.186, 3.118, 24.211], [8.936, 1.971, 23.779], [8.939, 3.449, 22.398], [10.458, 0.68, 15.722], [5.46, 0.329, 19.935], [7.422, 0.346, 15.386], [7.188, 8.373, 24.207], [1.932, 0.722, 22.19], [8.943, 5.977, 22.209], [8.936, 0.724, 22.19], [1.941, 8.693, 22.387], [0.727, 6.79, 18.744], [0.186, 3.118, 24.212], [5.437, 0.72, 22.189], [7.338, 2.935, 17.073], [3.689, 4.561, 22.683], [3.71, 3.378, 18.778], [0.228, 5.0, 20.6], [7.066, 3.497, 19.006], [3.69, 8.374, 24.206], [2.021, 5.896, 20.037], [3.538, 9.398, 16.854], [1.446, 1.391, 17.005], [8.083, 2.091, 19.874], [8.322, 5.051, 18.203], [5.44, 7.225, 23.786], [2.779, 5.488, 15.297], [3.624, 7.115, 19.928], [2.377, 7.894, 16.592], [7.186, 0.676, 24.146], [3.692, 5.929, 24.158], [3.7, 10.161, 20.567], [10.165, 1.27, 18.16], [7.802, 0.156, 17.955], [3.69, 9.809, 22.669], [7.145, 9.96, 20.482], [4.877, 8.464, 15.575], [7.19, 5.93, 24.163], [3.627, 2.421, 17.033], [8.94, 8.696, 22.395], [0.204, 10.119, 20.53], [8.953, 0.328, 19.698], [5.439, 3.445, 22.392], [0.197, 5.93, 24.166], [1.936, 1.971, 23.778], [3.628, 4.559, 20.57], [5.272, 6.051, 20.078], [1.497, 6.14, 16.93], [2.479, 4.94, 18.224], [0.191, 9.811, 22.671], [0.184, 0.676, 24.146], [8.942, 7.228, 23.792], [7.174, 8.709, 18.096], [7.188, 4.563, 22.688], [5.327, 2.212, 19.404], [3.687, 3.119, 24.207], [0.194, 8.374, 24.205], [1.307, 3.098, 16.068], [2.305, 10.314, 18.203], [6.797, 8.909, 14.894], [4.842, 1.563, 14.285], [2.494, 10.602, 15.618], [2.904, 3.197, 13.703], [4.394, 6.64, 14.649], [10.36, 5.468, 16.106], [9.057, 6.398, 19.838], [0.653, 6.44, 12.318], [5.629, 5.025, 15.266], [7.522, 7.688, 16.374], [6.974, 1.182, 13.561], [10.326, 2.571, 12.65], [0.836, 9.92, 14.057], [9.163, 5.591, 13.815], [0.505, 3.961, 14.266], [5.179, 7.446, 12.912], [2.107, 2.228, 19.285], [8.0, 4.978, 15.946], [9.068, 3.1, 15.241], [4.053, 3.623, 15.438]]}, "run_times": ["melt and quench of 2 cells with the learned potential PET-MAD, 64 runs (166 atoms): 2,127 to 7,478 s each on 4 vCPUs (AMD EPYC, Intel Xeon).", "r²SCAN relaxation, 128 runs (166 atoms): 109 to 1,569 s each on 16 vCPUs (AMD EPYC, Intel Xeon).", "HSE06 single point, 4 runs (166 atoms): 486 to 1,029 s each on 16 vCPUs (AMD EPYC, Intel Xeon)."]}